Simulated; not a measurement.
{"property": "how strain changes a hop's barrier", "host": "In0.5Ga0.5As ordered in (001) planes", "formula": "InGaAs2", "defect": "an interstitial Zn", "symbol": "Zn_i", "method": "Plane-wave PAW DFT, in a supercell of 256 sites with one k-point away from Γ, Gaussian smearing of 0.01 eV and no symmetry, at 0 K and without vibrations, dispersion or spin–orbit coupling. The starts are the lowest form and the highest saddle of the lowest path for long-range travel that a search with elastic bands had found in r²SCAN, without strain and with an older build. r²SCAN relaxed the atoms to 0.005 eV/Å without strain, and to 0.01 at each strain of the series. The saddle, to twice those forces, came from a minimum-mode search that tested its curvature and order once but not its ends, and was mostly followed by relaxations across that mode and our own Newton steps along it. HSE06 and PBEsol each moved the atoms again, without strain. Each method has its own lattice and elastic constants, and its cutoff's middle is 450 eV in r²SCAN, 390 eV in HSE06 and 390 eV in PBEsol. Each relaxed cell was searched for lower electronic states. A strained one starts from the unstrained structure and magnetic order, so another form may come lower under strain. Dipoles come from the stress less the perfect supercell's, averaged over the defect's own symmetry. Charged formation energies have Kumagai and Oba's correction, with r²SCAN's static permittivity and its slope in the strain. Their dipoles take the band edge's own slope, in place of the program's estimated offset. A barrier is a plain difference of energies.", "known_error": "This kind missed its check against measurements. The main methods missed five measured migration volumes, all small, by 93% of their mean size on average. Only one was in a host with a gap, germanium, where r²SCAN has the right sign but over twice the size. No saddle's anisotropy was checked. A migration volume can depend on the supercell's size, mostly in oxides and Ge. In r²SCAN a larger supercell changed 13 of 77 migration volumes by over 10% and 0.5 Å³, with a median of 19% among those. Ten of them were among the 32 in oxides, and two among the five in Ge.", "definitions": "Strain and stress are positive in tension. The conventional cell's a lies along x and its b in the plane of x and y, and tensors are listed as xx, yy, zz, yz, xz and xy. The elastic dipole is minus the formation energy's slope in the strain, with the atoms' chemical potentials fixed. The relaxation volume is that energy's slope in the pressure, where 1 Å³ is 6.24 meV/GPa. It's the crystal's change of volume at a fixed number of sites. An atom's listed neighbours are only its nearest, and may leave out bonds that are over about a tenth longer. This ordered cell's [1 0 0] is zinc blende's [1 1 0]. A charged defect's values depend on where its electrons go, and have the Fermi level tied to the valence band's top unless they name the conduction band. Where a strain splits either edge, dipoles and slopes take its mean. The barrier is the saddle's energy over the lowest form's, which needn't lie beside it, and leaves out the defect's formation. The migration dipole is the saddle's less the mean over the lowest form's orientations, and a positive migration volume means that pressure raises the barrier. Under biaxial strain the crystal is a film on the named plane with a free face, and under uniaxial stress a bar along the named direction with free sides, both by linear elasticity. Slopes are for the printed orientation under each equivalent plane or direction. The series takes at each sign the one that lowers the energy most, as if the defect could turn, and does so for the form and the saddle separately, so it gives the easiest copy of this hop, which needn't be enough for long-range travel. The barrier's slopes hold only while a strain splits the lowest form's orientations by less than kT.", "notes": ["Another path's top lay within 0.15 eV of this saddle, and could come lower under strain.", "This charge needn't be the stable one at a given Fermi level.", "Without strain, one such path runs only within one plane, or any equivalent one, and the search found none as low that spreads further."], "host_crystal": {"space_group": "P-4m2", "a_b_c_Å": {"r²SCAN": [4.153, 4.153, 5.922], "HSE06": [4.16, 4.16, 5.926], "PBEsol": [4.144, 4.144, 5.903]}, "volume_per_atom_Å3": {"r²SCAN": 25.54, "HSE06": 25.64, "PBEsol": 25.35}, "bulk_modulus_GPa": {"r²SCAN": 64, "HSE06": 64, "PBEsol": 61}, "elastic_constants_in_r²SCAN_GPa": {"C11": 118, "C12": 25, "C13": 48, "C33": 99, "C44": 46, "C66": 24}, "band_gap_eV": {"r²SCAN": 0.3, "HSE06": 0.61}, "gap_under_pressure_meV_per_GPa": {"r²SCAN": 96.0, "HSE06": 103.9}}, "lowest_form": {"charge": 2, "net_spin_μB": 0, "structure_in_r²SCAN": {"point_group_within_0.04_Å": "-42m", "in_words": "One Zn lies between the sites, with 4 As at 2.52 Å.", "nearest_atoms_Å": ["Zn 0.00 0.00 0.00", "As -2.11 0.00 1.37", "As 2.11 0.00 1.37", "As 0.00 -2.11 -1.37", "As 0.00 2.11 -1.37"]}, "Bader_charges_and_volumes_in_r²SCAN": "Zn +0.64 e and 13.8 Å³; the perfect host's As -0.80 e and 30.9 Å³; the perfect host's Ga +0.78 e and 17.3 Å³; the perfect host's In +0.83 e and 22.9 Å³", "elastic_dipole_eV": {"r²SCAN": [9.4, 9.4, 5.1, 0.0, 0.0, 0.0], "HSE06": [9.4, 9.4, 5.0, 0.0, 0.0, 0.0]}, "relaxation_volume_Å3": {"r²SCAN": 20.2, "HSE06": 20.0}, "relaxation_volume_with_the_Fermi_level_at_the_conduction_band_Å3": {"r²SCAN": 51.0, "HSE06": 53.3}}, "saddle": {"charge": 2, "net_spin_μB": 0, "structure_in_r²SCAN": {"point_group_within_0.04_Å": "mm2", "in_words": "One Zn lies between the sites, with 1 As at 2.57 Å, 2 Ga at 2.62 Å, 2 In at 2.87 Å and 4 As at 2.91 Å.", "nearest_atoms_Å": ["Zn 0.00 0.00 0.00", "As 0.00 0.00 2.57", "Ga 0.00 2.29 1.29", "Ga 0.00 -2.29 1.29", "In -2.14 0.00 -1.91", "In 2.14 0.00 -1.91", "As -2.04 2.07 -0.18", "As 2.04 -2.07 -0.18", "As -2.04 -2.07 -0.18", "As 2.04 2.07 -0.18"]}, "Bader_charges_and_volumes_in_r²SCAN": "Zn +0.61 e and 14.1 Å³", "elastic_dipole_eV": {"r²SCAN": [7.4, 8.2, 3.6, 0.0, 0.0, 0.0], "HSE06": [7.4, 8.0, 3.4, 0.0, 0.0, 0.0]}, "relaxation_volume_Å3": {"r²SCAN": 16.2, "HSE06": 15.9}, "relaxation_volume_with_the_Fermi_level_at_the_conduction_band_Å3": {"r²SCAN": 47.0, "HSE06": 49.1}}, "hop": {"largest_moves_between_its_ends": "Zn by (4.2, 0.0, 0.0) Å", "barrier_eV": {"r²SCAN": 0.73, "HSE06": 0.73, "PBEsol": 0.6}, "migration_dipole_eV": {"r²SCAN": [-2.0, -1.3, -1.5, 0.0, 0.0, 0.0], "HSE06": [-2.0, -1.4, -1.6, 0.0, 0.0, 0.0], "PBEsol": [-1.9, -1.2, -1.7, 0.0, 0.0, 0.0]}, "migration_volume_Å3": {"r²SCAN": -4.0, "HSE06": -4.2, "PBEsol": -4.2}, "slopes_of_the_barrier": {"meV_per_%_of_biaxial_strain": {"(0 0 1)": {"r²SCAN": 18, "HSE06": 18, "PBEsol": 13}}, "meV_per_%_of_strain_under_uniaxial_stress": {"[1 0 0]": {"r²SCAN": 13, "HSE06": 12, "PBEsol": 10}, "[0 1 0]": {"r²SCAN": 5, "HSE06": 6, "PBEsol": 2}}}, "classical_rates_with_an_assumed_prefactor_of_1e13_per_s": {"at_400_°C": {"log10_of_hops_per_s": {"r²SCAN": 7.6, "HSE06": 7.5, "PBEsol": 8.5}, "factor_at_1_GPa_of_pressure": {"r²SCAN": 1.5, "HSE06": 1.6, "PBEsol": 1.6}, "range_of_the_methods_in_decades": 1.0}}}, "agreement_of_the_methods": "Each of the defect's volumes and slopes has 2 to 3 methods. Of the 7 that aren't close to zero, they agree on every sign, and their range is a median 4% of the largest size.", "series_in_r²SCAN": {"hydrostatic_pressure": {"volume_change_%": [-1.5, 0.0, 1.5], "pressure_GPa": [1.0, 0.0, -0.92], "lowest_form": {"mean_distance_from_Zn_to_its_4_nearest_As_Å": [2.508, 2.516, 2.524]}, "saddle": {"mean_distance_from_Zn_to_its_1_nearest_As_Å": [2.58, 2.574, 2.567]}, "barrier_eV": [0.702, 0.726, 0.749]}, "biaxial_strain_on_(0 0 1)": {"strain_%": [-2.0, -1.0, 0.0, 1.0, 2.0], "stress_GPa": [-2.09, -1.0, 0.0, 0.94, 1.8], "volume_change_per_unit_strain": 1.04, "lowest_form": {"mean_distance_from_Zn_to_its_4_nearest_As_Å": [2.505, 2.511, 2.516, 2.522, 2.527]}, "saddle": {"mean_distance_from_Zn_to_its_1_nearest_As_Å": [2.624, 2.595, 2.574, 2.557, 2.551]}, "barrier_eV": [0.676, 0.704, 0.726, 0.74, 0.743]}, "uniaxial_stress_along_[1 0 0]_unless_another_is_named": {"strain_%": [-1.0, 0.0, 1.0], "stress_GPa": [-0.98, 0.0, 0.93], "volume_change_per_unit_strain": 0.51, "lowest_form": {"mean_distance_from_Zn_to_its_4_nearest_As_Å": [2.513, 2.516, 2.519]}, "saddle": {"direction": ["[1 0 0]", null, "[0 1 0]"], "mean_distance_from_Zn_to_its_1_nearest_As_Å": [2.568, 2.574, 2.552]}, "barrier_eV": [0.713, 0.726, 0.731]}}, "run_times": ["r²SCAN relaxation and search for lower states of the perfect supercell, in the DFT code (256 atoms): 312 s on 32 vCPUs (AMD EPYC).", "r²SCAN relaxation and search for lower states, in the DFT code (257 atoms): 443 s on 32 vCPUs (Intel Xeon).", "r²SCAN relaxations and searches for lower states under strain of the perfect supercell, in the DFT code, 4 runs (256 atoms): 576 to 941 s each on 32 vCPUs (AMD EPYC).", "r²SCAN relaxations and searches for lower states under strain, in the DFT code (257 atoms): 2,627 s on 32 vCPUs (AMD EPYC).", "r²SCAN saddle search and search for lower states, in the DFT code (257 atoms): 1,326 s on 32 vCPUs (AMD EPYC).", "r²SCAN saddle searches and searches for lower states under strain, in the DFT code (257 atoms): 7,858 s on 32 vCPUs (Intel Xeon).", "HSE06 relaxation and search for lower states of the perfect supercell, in the DFT code (256 atoms): 104 s on one H200.", "HSE06 relaxation and search for lower states, in the DFT code (257 atoms): 101 s on one H200.", "HSE06 saddle search and search for lower states, in the DFT code (257 atoms): 108 s on one H200.", "PBEsol relaxation and search for lower states of the perfect supercell, in the DFT code (256 atoms): 207 s on 32 vCPUs (AMD EPYC).", "PBEsol relaxation and search for lower states, in the DFT code (257 atoms): 280 s on 32 vCPUs (Intel Xeon).", "PBEsol saddle search and search for lower states, in the DFT code (257 atoms): 279 s on 32 vCPUs (AMD EPYC)."]}